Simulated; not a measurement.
{"formula": "Na3SrEu2Sb2As", "space_group": "Amm2", "property": "band gap", "method": {"name": "HSE06, without phonons or spin–orbit coupling", "program": "our DFT code", "known_error": "In our tests on three rock-salt chalcogenides of divalent europium, HSE06's gap was 1 to 1.5 eV narrower than the measured one, and we have no test on its other compounds."}, "notes": ["With divalent europium this gap depends on the code: VASP's is usually about 0.3 eV narrower than our DFT code's.", "HSE06 with spin–orbit coupling isn't set up here for magnets.", "Spin–orbit coupling, which is left out, may change this gap.", "The remaining notes are on the crystal's structure and ground state.", "r²SCAN can make the volume of a compound of divalent Eu 5% too small."], "caution": "The crystal's structure or ground state is in some doubt; see the notes after the results.", "structure": {"cell": {"a": 4.711, "b": 13.92, "c": 7.981}, "sites": [["Na", "2a", 0, 0, 0], ["Na", "4d", 0, 0.1171, 0.352], ["Sr", "2b", 0.5, 0, 0.6402], ["Eu", "4e", 0.5, 0.2005, 0.0361], ["Sb", "4d", 0, 0.1688, 0.7369], ["As", "2b", 0.5, 0, 0.2295]], "relaxed_in": "r²SCAN+rVV10", "starting_structure": "a calculated one from the Open Quantum Materials Database"}, "values": {"band_gap_eV": 1.15, "gap_type": "direct", "valence_top_at": "Γ", "conduction_bottom_at": "Γ", "least_direct_gap_eV": 1.15, "band_gap_with_spin_orbit_eV": null}, "ground_state": {"method": "r²SCAN+rVV10", "program": "our DFT code", "energy_above_hull_meV_per_atom": 26, "band_gap_eV": 0.0, "band_gap_with_spin_orbit_eV": 0.0, "magnetic_order": "ferromagnetic", "kind_of_order_is_decided_in_this_method": false}, "notes_on_the_results": {"notes": ["Both edges belong to the majority spin.", "The structure was relaxed as a metal's, since r²SCAN+rVV10 leaves it no gap.", "The remaining notes are on the crystal's structure and ground state.", "The magnetic order is undecided, since the lowest states are too close to rank with confidence.", "r²SCAN puts europium's filled 4f states too high, which often closes a gap, and then makes its magnetic order unreliable. In that functional the crystal's electrons nearly fill whole bands, so the real one may well be a semiconductor.", "Spin–orbit coupling takes the ground state's density of states at the Fermi level from 0.01 to 0.09 per eV per atom.", "r²SCAN+rVV10 can choose the wrong magnetic order in a metal."]}, "run_times": {"this_property": ["Our DFT code, HSE06 single point with band energies (9 atoms, 60 k-points, bands at 3 k-points, spin-polarised): 49 s on 16 vCPUs (Intel Xeon)."]}}